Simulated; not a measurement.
{"series": "Ions by the loss of OEt from Mg(OEt)X, in the gas", "what_changes": "the ligand X", "about": "These values are gathered from the members' own records, and the series may have further members that aren't given here. A pair of members is compared in the methods that have both. The methods disagree on it if two put it in opposite orders, each by more than any stated margin, and it's otherwise too close to tell if one is within that margin. Signs are counted likewise. A percentage is null where the mean size is within the margin. Agreement between methods doesn't show that they're right.", "quantities": [{"quantity": "the threshold at 0 K of dissociative attachment, with the electron on what is lost, in eV", "methods_and_checks": ["A threshold is the least energy that an electron has to bring for the parts at rest, with no barrier or resonance calculated, and a negative one means that the step gives out energy. Single points in PySCF, in a triple-zeta basis with diffuse functions (quadruple zeta for CCSD(T)), on ωB97X-D3(BJ) structures, with a shared spin–orbit shift and, unless the value is vertical, zero-point energy. A member may never have been made. Each ion has the lowest form that any start reached. Other isomers weren't searched for, and may lie lower. Thresholds of attachment aren't checked against measurements."], "members": [{"member": "e⁻ + MgH(OEt) → MgH + OEt⁻ (X = H)", "ωB97M-V": 2.59, "PBE0-D3(BJ)": 2.37, "r²SCAN-D4": 2.36, "B2GP-PLYP-D3(BJ)": 2.56, "CCSD(T)": 2.62}, {"member": "e⁻ + MgCl(OEt) → MgCl + OEt⁻ (X = Cl)", "ωB97M-V": 2.47, "PBE0-D3(BJ)": 2.26, "r²SCAN-D4": 2.24, "B2GP-PLYP-D3(BJ)": 2.42, "CCSD(T)": 2.51}, {"member": "e⁻ + Mg(OH)(OEt) → Mg(OH) + OEt⁻ (X = OH, hydroxo)", "ωB97M-V": 2.49, "PBE0-D3(BJ)": 2.28, "r²SCAN-D4": 2.24, "B2GP-PLYP-D3(BJ)": 2.43, "CCSD(T)": 2.5}, {"member": "e⁻ + Mg(OEt)2 → Mg(OEt) + OEt⁻ (X = OEt, ethoxo)", "ωB97M-V": 2.48, "PBE0-D3(BJ)": 2.25, "r²SCAN-D4": 2.23, "B2GP-PLYP-D3(BJ)": 2.41, "CCSD(T)": 2.5}], "agreement": {"margin": 0.05, "all methods": {"on_each_member's_sign": {"agree": 4, "disagree": 0}, "on_each_pair's_order": {"agree": 3, "disagree": 0, "too_close_to_tell": 3}}, "PBE0-D3(BJ) against ωB97M-V": {"on_each_member's_sign": {"agree": 4, "disagree": 0}, "on_each_pair's_order": {"agree": 3, "disagree": 0, "too_close_to_tell": 3}, "mean_difference": -0.218, "mean_absolute_difference_as_percent_of_the_mean_size": 8.7, "mean_absolute_difference_in_changes_between_members_as_percent_of_their_mean_size": 18.9}, "r²SCAN-D4 against ωB97M-V": {"on_each_member's_sign": {"agree": 4, "disagree": 0}, "on_each_pair's_order": {"agree": 3, "disagree": 0, "too_close_to_tell": 3}, "mean_difference": -0.24, "mean_absolute_difference_as_percent_of_the_mean_size": 9.6, "mean_absolute_difference_in_changes_between_members_as_percent_of_their_mean_size": 21.6}, "B2GP-PLYP-D3(BJ) against ωB97M-V": {"on_each_member's_sign": {"agree": 4, "disagree": 0}, "on_each_pair's_order": {"agree": 3, "disagree": 0, "too_close_to_tell": 3}, "mean_difference": -0.0525, "mean_absolute_difference_as_percent_of_the_mean_size": 2.1, "mean_absolute_difference_in_changes_between_members_as_percent_of_their_mean_size": 35.1}, "CCSD(T) against ωB97M-V": {"on_each_member's_sign": {"agree": 4, "disagree": 0}, "on_each_pair's_order": {"agree": 3, "disagree": 0, "too_close_to_tell": 3}, "mean_difference": 0.025, "mean_absolute_difference_as_percent_of_the_mean_size": 1.0, "mean_absolute_difference_in_changes_between_members_as_percent_of_their_mean_size": 27.0}}}, {"quantity": "the threshold at 0 K of dissociative ionisation, in eV", "methods_and_checks": ["A threshold is the least energy that an electron has to bring for the parts at rest, with no barrier or resonance calculated, and a negative one means that the step gives out energy. Single points in PySCF, in a triple-zeta basis with diffuse functions (quadruple zeta for CCSD(T)), on ωB97X-D3(BJ) structures, with a shared spin–orbit shift and, unless the value is vertical, zero-point energy. A member may never have been made. Each ion has the lowest form that any start reached. Other isomers weren't searched for, and may lie lower. The check that follows covers only the members that are marked as within it. On 16 measured thresholds of dissociative ionisation (of halomethanes, three hydrides and three carbonyls), ωB97M-V is off by a mean of 0.25 eV (2.1%), which passes the limit of 3% that was set beforehand, as do its trends."], "members": [{"member": "e⁻ + MgH(OEt) → MgH⁺ + OEt + 2 e⁻ (X = H)", "note": "OEt keeps 1 imaginary mode, of up to 64i cm⁻¹, which pushing the atoms that way didn't remove.", "ωB97M-V": 10.99, "PBE0-D3(BJ)": 10.9, "r²SCAN-D4": 10.94, "B2GP-PLYP-D3(BJ)": 11.14, "CCSD(T)": 11.19}, {"member": "e⁻ + MgCl(OEt) → MgCl⁺ + OEt + 2 e⁻ (X = Cl)", "note": "OEt keeps 1 imaginary mode, of up to 64i cm⁻¹, which pushing the atoms that way didn't remove.", "ωB97M-V": 11.64, "PBE0-D3(BJ)": 11.54, "r²SCAN-D4": 11.53, "B2GP-PLYP-D3(BJ)": 11.78, "CCSD(T)": 11.86}, {"member": "e⁻ + Mg(OH)(OEt) → Mg(OH)⁺ + OEt + 2 e⁻ (X = OH, hydroxo)", "note": "OEt keeps 1 imaginary mode, of up to 64i cm⁻¹, which pushing the atoms that way didn't remove.", "ωB97M-V": 11.36, "PBE0-D3(BJ)": 11.28, "r²SCAN-D4": 11.22, "B2GP-PLYP-D3(BJ)": 11.5, "CCSD(T)": 11.54}, {"member": "e⁻ + Mg(OEt)2 → Mg(OEt)⁺ + OEt + 2 e⁻ (X = OEt, ethoxo)", "note": "OEt keeps 1 imaginary mode, of up to 64i cm⁻¹, which pushing the atoms that way didn't remove.", "ωB97M-V": 11.21, "PBE0-D3(BJ)": 11.07, "r²SCAN-D4": 11.06, "B2GP-PLYP-D3(BJ)": 11.33, "CCSD(T)": 11.44}], "agreement": {"margin": 0.05, "all methods": {"on_each_member's_sign": {"agree": 4, "disagree": 0}, "on_each_pair's_order": {"agree": 6, "disagree": 0}}, "PBE0-D3(BJ) against ωB97M-V": {"on_each_member's_sign": {"agree": 4, "disagree": 0}, "on_each_pair's_order": {"agree": 6, "disagree": 0}, "mean_difference": -0.103, "mean_absolute_difference_as_percent_of_the_mean_size": 0.9, "mean_absolute_difference_in_changes_between_members_as_percent_of_their_mean_size": 9.0}, "r²SCAN-D4 against ωB97M-V": {"on_each_member's_sign": {"agree": 4, "disagree": 0}, "on_each_pair's_order": {"agree": 6, "disagree": 0}, "mean_difference": -0.113, "mean_absolute_difference_as_percent_of_the_mean_size": 1.0, "mean_absolute_difference_in_changes_between_members_as_percent_of_their_mean_size": 15.7}, "B2GP-PLYP-D3(BJ) against ωB97M-V": {"on_each_member's_sign": {"agree": 4, "disagree": 0}, "on_each_pair's_order": {"agree": 6, "disagree": 0}, "mean_difference": 0.137, "mean_absolute_difference_as_percent_of_the_mean_size": 1.2, "mean_absolute_difference_in_changes_between_members_as_percent_of_their_mean_size": 4.3}, "CCSD(T) against ωB97M-V": {"on_each_member's_sign": {"agree": 4, "disagree": 0}, "on_each_pair's_order": {"agree": 6, "disagree": 0}, "mean_difference": 0.207, "mean_absolute_difference_as_percent_of_the_mean_size": 1.8, "mean_absolute_difference_in_changes_between_members_as_percent_of_their_mean_size": 8.1}}}, {"quantity": "the threshold at 0 K of dissociative attachment, with the electron on what remains, in eV", "methods_and_checks": ["A threshold is the least energy that an electron has to bring for the parts at rest, with no barrier or resonance calculated, and a negative one means that the step gives out energy. Single points in PySCF, in a triple-zeta basis with diffuse functions (quadruple zeta for CCSD(T)), on ωB97X-D3(BJ) structures, with a shared spin–orbit shift and, unless the value is vertical, zero-point energy. A member may never have been made. Each ion has the lowest form that any start reached. Other isomers weren't searched for, and may lie lower. Thresholds of attachment aren't checked against measurements."], "members": [{"member": "e⁻ + MgH(OEt) → MgH⁻ + OEt (X = H)", "note": "OEt keeps 1 imaginary mode, of up to 64i cm⁻¹, which pushing the atoms that way didn't remove.", "ωB97M-V": 3.3, "PBE0-D3(BJ)": 3.05, "r²SCAN-D4": 3.14, "B2GP-PLYP-D3(BJ)": 3.46, "CCSD(T)": 3.41}, {"member": "e⁻ + MgCl(OEt) → MgCl⁻ + OEt (X = Cl)", "note": "OEt keeps 1 imaginary mode, of up to 64i cm⁻¹, which pushing the atoms that way didn't remove.", "ωB97M-V": 2.39, "PBE0-D3(BJ)": 2.21, "r²SCAN-D4": 2.36, "B2GP-PLYP-D3(BJ)": 2.55, "CCSD(T)": 2.57}, {"member": "e⁻ + Mg(OH)(OEt) → Mg(OH)⁻ + OEt (X = OH, hydroxo)", "note": "OEt keeps 1 imaginary mode, of up to 64i cm⁻¹, which pushing the atoms that way didn't remove.", "ωB97M-V": 2.84, "PBE0-D3(BJ)": 2.63, "r²SCAN-D4": 2.74, "B2GP-PLYP-D3(BJ)": 2.99, "CCSD(T)": 3.0}, {"member": "e⁻ + Mg(OEt)2 → Mg(OEt)⁻ + OEt (X = OEt, ethoxo)", "note": "OEt keeps 1 imaginary mode, of up to 64i cm⁻¹, which pushing the atoms that way didn't remove.", "ωB97M-V": 2.74, "PBE0-D3(BJ)": 2.53, "r²SCAN-D4": 2.62, "B2GP-PLYP-D3(BJ)": 2.9, "CCSD(T)": 2.91}], "agreement": {"margin": 0.05, "all methods": {"on_each_member's_sign": {"agree": 4, "disagree": 0}, "on_each_pair's_order": {"agree": 6, "disagree": 0}}, "PBE0-D3(BJ) against ωB97M-V": {"on_each_member's_sign": {"agree": 4, "disagree": 0}, "on_each_pair's_order": {"agree": 6, "disagree": 0}, "mean_difference": -0.213, "mean_absolute_difference_as_percent_of_the_mean_size": 7.5, "mean_absolute_difference_in_changes_between_members_as_percent_of_their_mean_size": 7.4}, "r²SCAN-D4 against ωB97M-V": {"on_each_member's_sign": {"agree": 4, "disagree": 0}, "on_each_pair's_order": {"agree": 6, "disagree": 0}, "mean_difference": -0.102, "mean_absolute_difference_as_percent_of_the_mean_size": 3.6, "mean_absolute_difference_in_changes_between_members_as_percent_of_their_mean_size": 14.5}, "B2GP-PLYP-D3(BJ) against ωB97M-V": {"on_each_member's_sign": {"agree": 4, "disagree": 0}, "on_each_pair's_order": {"agree": 6, "disagree": 0}, "mean_difference": 0.157, "mean_absolute_difference_as_percent_of_the_mean_size": 5.6, "mean_absolute_difference_in_changes_between_members_as_percent_of_their_mean_size": 1.1}, "CCSD(T) against ωB97M-V": {"on_each_member's_sign": {"agree": 4, "disagree": 0}, "on_each_pair's_order": {"agree": 6, "disagree": 0}, "mean_difference": 0.155, "mean_absolute_difference_as_percent_of_the_mean_size": 5.5, "mean_absolute_difference_in_changes_between_members_as_percent_of_their_mean_size": 7.8}}}]}